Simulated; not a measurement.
{"formula": "TlGe3TaO9", "space_group": "P-6c2", "property": "Pockels effect", "method": {"name": "r²SCAN perturbation theory for χ⁽²⁾, the Raman tensors, the Born charges and the vibrations at Γ, in a clamped cell at 0 K and at low optical frequency", "program": "The DFT code, with our own scripts for combining those by Veithen, Gonze and Ghosez's formula", "known_error": "In our tests on ten bulk crystals with gaps over 1.5 eV in r²SCAN, a main entry was typically 16% from the measured one and 0.6 to 1.3 times it, but three or four times off against films of AlN and GaN, and other entries were rougher."}, "notes": ["r is in Voigt's notation, with x along a and z along c. Symmetry gives the entries that aren't listed, and all change sign in the inverted crystal.", "Each largest value is over all polarisations of the light and directions of the field. The field's sense, which isn't given, is the one that makes r positive, and its parts' signs follow that.", "A field E changes the refractive index n by −n³rE/2.", "The tests that give the known error had no compound of Tl.", "The values leave out spin–orbit coupling.", "The remaining notes are on the crystal's structure and ground state.", "In a wide-gap oxide of Ti, V, Nb, Ta, Mo or W, the gap in r²SCAN is typically 0 to 15% below the measured edge of absorption, by our tests."], "structure": {"cell": {"a": 7.047, "c": 10.196}, "sites": [["Tl", "2a", 0, 0, 0], ["Ge", "6k", 0.4511, 0.0445, 0.25], ["Ta", "2c", "1/3", "2/3", 0], ["O", "6k", 0.4032, 0.2666, 0.25], ["O", "12l", 0.1063, 0.4333, 0.1102]], "relaxed_in": "r²SCAN", "starting_structure": "a measured one from the Crystallography Open Database"}, "values": {"largest_r_pm_per_V": 5.3, "largest_n3r_pm_per_V": 32.6, "largest_n3r_over_the_permittivity_along_the_field_pm_per_V": 2.31, "of_the_largest_r": {"light_polarised": "along a", "field": "at θ = 90° from z and φ = 90° from x", "electrons_part_pm_per_V": 0.11, "ions_part_pm_per_V": 5.19, "clamped_permittivity_along_the_field": 14.1, "vibrations_that_give_most": [{"frequency_cm-1": 42, "part_pm_per_V": 4.2, "kinetic_energy": "72% on Tl and 12% on Ge"}]}, "r_pm_per_V": {"r22": -5.3}, "electrons_parts_pm_per_V": {"r22": -0.11}, "ions_parts_pm_per_V": {"r22": -5.19}, "refractive_indices_for_light_polarised": {"across c": 1.831, "along c": 1.852}}, "ground_state": {"method": "r²SCAN", "program": "dft", "energy_above_hull_meV_per_atom": 15, "magnetic_order": "none"}, "notes_on_the_results": {"notes": ["The electrons' response keeps r²SCAN's own gap, which is about 4.4 eV on its k-mesh, though a mesh can miss the band edges. The cell is clamped, as above its acoustic resonances, so the part that a piezoelectric strain adds is left out.", "The product n³r is largest for about the same light and field as r.", "The ratio of n³r to the clamped permittivity along the field is largest for about the same light and field as r."]}, "run_times": {"this_property": ["r²SCAN DFPT Raman tensors and χ⁽²⁾ with their ground state (28 atoms, 18 k-points, further k-points of its own for the field's response): 3.1 min on 16 vCPUs (Intel Xeon).", "r²SCAN DFPT Γ-point phonons, permittivity and Born charges with their ground state (28 atoms, 48 k-points, further k-points of its own for the field's response): 2.5 min on 16 vCPUs (Intel Xeon).", "Together these used 90 vCPU-minutes."]}}